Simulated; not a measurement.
{"formula": "LaAgW2O8", "space_group": "P-1", "property": "electric field gradients and quadrupole couplings", "method": {"name": "r²SCAN", "program": "dft", "known_error": "In our tests on 74 crystals, 83 quadrupole couplings of various elements lay typically 10% from the measured ones, and within 25% four times in five, though small ones can be far off."}, "notes": ["The gradients are for atoms at rest. Vzz is the tensor's principal value of largest size. A coupling is the size of eQVzz/h, for the isotope's tabulated quadrupole moment Q (Stone, IAEA, INDC(NDS)-0833, 2021). A site's number counts its element's sites in the structure's order.", "Spin–orbit coupling is left out, which can move the gradients at and beside W. In our tests it moved some heavy elements' by next to nothing, and Bi's in Bi₂Se₃ by over half.", "We haven't compared a gradient at W with measurement, so the known error doesn't cover it.", "The remaining notes are on the crystal's structure and ground state.", "r²SCAN puts Cu's and Ag's filled d levels too high, so such a compound's gap is typically 0.8 to 1.5 eV too narrow, and can close."], "caution": "Some of these results are doubtful; see the notes after them.", "structure": {"cell": {"a": 5.18, "b": 5.892, "c": 6.502, "alpha": 64.84, "beta": 68.47, "gamma": 87.22}, "sites": [["Ag", "1a", 0, 0, 0], ["La", "1e", 0.5, 0.5, 0], ["W", "2i", 0.2646, 0.8291, 0.4765], ["O", "2i", 0.1253, 0.1806, 0.3197], ["O", "2i", 0.2452, 0.7314, 0.2601], ["O", "2i", 0.2888, 0.5386, 0.7112], ["O", "2i", 0.38, -0.0207, 0.7091]], "relaxed_in": "r²SCAN", "starting_structure": "a calculated one from the Alexandria database"}, "values": {"sites": {"Ag": {"Vzz_1e21_V_per_m2": 13.5, "asymmetry": 0.82}, "La": {"Vzz_1e21_V_per_m2": 18.4, "asymmetry": 0.51, "Vzz_axis": "at 87° to its shortest bond (to O)", "isotope": "139La", "quadrupole_coupling_size_MHz": 91.7, "highest_NQR_line_MHz": 19.1}, "W": {"Vzz_1e21_V_per_m2": -28.1, "asymmetry": 0.56}, "O1": {"Vzz_1e21_V_per_m2": 3.49, "asymmetry": 0.15, "isotope": "17O", "quadrupole_coupling_size_MHz": 2.16, "highest_NQR_line_MHz": 0.644}, "O2": {"Vzz_1e21_V_per_m2": 1.67, "asymmetry": 0.96, "isotope": "17O", "quadrupole_coupling_size_MHz": 1.03, "highest_NQR_line_MHz": 0.275}, "O3": {"Vzz_1e21_V_per_m2": -1.76, "asymmetry": 0.92, "isotope": "17O", "quadrupole_coupling_size_MHz": 1.09, "highest_NQR_line_MHz": 0.292}, "O4": {"Vzz_1e21_V_per_m2": 3.86, "asymmetry": 0.23, "isotope": "17O", "quadrupole_coupling_size_MHz": 2.39, "highest_NQR_line_MHz": 0.709}}}, "ground_state": {"method": "r²SCAN", "program": "dft", "energy_above_hull_meV_per_atom": 33, "magnetic_order": "none"}, "notes_on_the_results": {"notes": ["Where the asymmetry is near 1, Vzz's sign and axis say little.", "The remaining notes are on the crystal's structure and ground state.", "The crystal lies 33 meV per atom above another structure of this formula, one built by analogy with a form of GdAgW₂O₈, in space group C2/m."]}, "run_times": {"this_property": ["r²SCAN single point with electric field gradients (12 atoms, 280 k-points): 9 s on 16 vCPUs (AMD EPYC)."]}}